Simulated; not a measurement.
{"formula": "CaPd6Sb", "space_group": "P4/mmm", "property": "Bader charges", "method": {"name": "r²SCAN, with Bader's analysis of the density", "program": "our DFT code", "known_error": "In our tests on over 100 crystals, our DFT code's and VASP's mean charges of an element differed by 0.01 e in the median, and by about 0.3 e at most, in perchlorates, where our DFT code's match a calculation with all the electrons."}, "notes": ["Sites are numbered by element in the order of the structure's list, and are given only where an element's atoms differ by 0.05 e or more.", "A Bader charge is not an oxidation state: in a salt it's usually smaller, and in an alloy it also counts how the atoms share the space.", "Our own script averages the atoms' charges, and gives any maximum of the density on a bond between two like atoms of a non-metal or metalloid to those atoms.", "Electrons between the atoms, as in an electride, count as an atom's unless the density has a maximum there.", "The values leave out spin–orbit coupling."], "structure": {"cell": {"a": 4.083, "c": 7.987}, "sites": [["Ca", "1a", 0, 0, 0], ["Pd", "1c", 0.5, 0.5, 0], ["Pd", "1d", 0.5, 0.5, 0.5], ["Pd", "4i", 0, 0.5, 0.2628], ["Sb", "1b", 0, 0, 0.5]], "relaxed_in": "r²SCAN", "starting_structure": "a calculated one from the Alexandria database"}, "values": {"mean_charges_e": {"Ca": 1.33, "Pd": -0.34, "Sb": 0.73}, "charges_of_unlike_sites_e": {"Pd1": -0.49, "Pd2": -0.19, "Pd3": -0.34}, "mean_basin_volumes_Å3": {"Ca": 11.5, "Pd": 17.5, "Sb": 16.7}}, "ground_state": {"method": "r²SCAN", "program": "our DFT code", "energy_above_hull_meV_per_atom": 35, "magnetic_order": "none"}, "run_times": {"this_property": ["Our DFT code, r²SCAN single point with Bader charges (8 atoms, 648 k-points): 18 s on 4 vCPUs (AMD EPYC)."]}}